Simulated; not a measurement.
{"formula": "P4O10", "space_group": "R3c", "property": "the formation energy and the cohesive energy", "method": {"name": "the RPA on formation and cohesion, starting from the crystal as relaxed in r²SCAN+rVV10", "program": "VASP 6.6.1", "as_run": ["VASP calculated the energy by the RPA, with exact exchange, on r²SCAN's orbitals, for the structure that r²SCAN+rVV10 relaxed, and moved no atom."], "by_quantity": ["formation energy, cohesive energy: RPA"], "in_general": "Exact exchange plus correlation in the random-phase approximation (RPA), on r²SCAN's orbitals, for the relaxed crystal, its elements and most free atoms, without vibrations. It takes metals and magnets. In our tests it missed 41 measured formation enthalpies by 0.05 eV per atom on average, and r²SCAN by 0.07. Twelve light insulators' cohesive energies were 0.1 to 0.4 eV per atom below the measurements in Goldzak et al. (2022). VASP gives the exchange and correlation energies. In a second check, our DFT code repeats them for the crystal and most elements, but no free atom. Our own scripts combine and extrapolate runs with several cutoffs, k-meshes, boxes and frozen cores.", "caveats": ["In our tests the RPA bound most nonmagnetic oxides and fluorides too weakly, usually by under 0.1 eV per atom, and at worst by about 0.2.", "The error is judged from the changes with the k-mesh and from tests against a second program. The cohesive energy's error also has an allowance for the free atoms, which is largest, and partly a guess, for an open d shell. Both errors leave out the RPA's own error.", "The RPA's orbitals, r²SCAN's and not PBEsol's, were chosen here partly because they matched measured energies and volumes slightly better, in tests that may have included this crystal."]}, "notes": ["VASP calculated the energy by the RPA, with exact exchange, on r²SCAN's orbitals, for the structure that r²SCAN+rVV10 relaxed, and moved no atom.", "The error is judged from the changes with the k-mesh and from tests against a second program. The cohesive energy's error also has an allowance for the free atoms, which is largest, and partly a guess, for an open d shell. Both errors leave out the RPA's own error. Between two forms of one formula the elements cancel, which usually leaves an error of 0.01 to 0.025 eV per atom. The calculations went as far as 27 k-points for P₄O₁₀, with reduced cutoffs on the finest mesh."], "values": {"formation_energy_by_the_RPA_in_eV_per_atom": -2.05, "cohesive_energy_by_the_RPA_in_eV_per_atom": 4.76}, "structure": {"cell": {"a": 9.924, "c": 13.397}, "sites": [["P", "6a", 0, 0, 0], ["P", "18b", 0.0054, 0.1658, 0.1714], ["O", "6a", 0, 0, 0.3927], ["O", "18b", 0.0071, 0.1485, 0.0525], ["O", "18b", 0.0098, 0.3047, 0.2073], ["O", "18b", 0.1475, 0.005, 0.7043]], "relaxed_in": "r²SCAN+rVV10", "starting_structure": "a measured one from the Crystallography Open Database"}, "notes_on_the_results": {"notes": ["Formation energy by the RPA: −2.05 ± 0.03 eV per atom, from black P (space group Cmce) and O₂ molecules, whose energies were found beforehand. Solid P is as r²SCAN+rVV10 relaxed it.", "r²SCAN+rVV10 itself gives a formation energy of −2.102 eV per atom. In our tests the RPA bound most nonmagnetic oxides and fluorides too weakly, usually by under 0.1 eV per atom, and at worst by about 0.2.", "Cohesive energy by the RPA: 4.76 ± 0.05 eV per atom, from free atoms, without zero-point motion. For comparison, it gives 3.34 for black P and 2.46 for O₂ molecules, in eV per atom.", "r²SCAN+rVV10 itself gives a cohesive energy of 5.15 eV per atom. On the same structure as the RPA, exact exchange alone gives 2.7 eV per atom."], "on_the_method": {"uncertainty_of_the_calculation": {"formation energy": "0.03 eV per atom", "cohesive energy": "0.05 eV per atom"}}}, "run_times": {"this_calculation": ["Choice of k-meshes: 1 s on 4 vCPUs (Intel Xeon).", "VASP, r²SCAN ground state, 4 runs (28 atoms): from 46 s (2 k-points) to 7.2 min (6×6×6 k-mesh) on 16 vCPUs, summing to 12 min.", "VASP, RPA@r²SCAN total energy with its ground state (28 atoms, 2 k-points, 540 eV cutoff, all bands, 360 eV response cutoff): 3.3 h on 32 vCPUs (Intel Xeon).", "VASP, RPA@r²SCAN total energy at reduced cutoffs with its ground state (28 atoms, 2 k-points, 400 eV cutoff, bands to 220 eV, 150 eV response cutoff): 13 min on 16 vCPUs (AMD EPYC).", "VASP, RPA@r²SCAN total energy at reduced cutoffs with its ground state, 2 runs (28 atoms, 400 eV cutoff, bands to 220 eV, 150 eV response cutoff): 23 min (2×2×2 k-mesh) and 2.0 h (3×3×3 k-mesh) on 32 vCPUs (Intel Xeon).", "Together these used 186 vCPU-hours."]}}